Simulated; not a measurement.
{"material": "amorphous Si₆₉Mg₂₃B₈ oxynitride with 5% N", "nominal_atomic_percent": {"B": 2.98, "Mg": 8.56, "N": 3.14, "O": 59.66, "Si": 25.67}, "how_its_cells_were_made": "The learned potential PET-MAD-S 1.6 cooled 6 melts of about 99 atoms (starting temperature 3800 to 4300 K) at 110 to 120 K/ps, with its pressure corrected to DFT's, to 45% of their starting temperature, and then to 300 K in a few ps. VASP, in r²SCAN+rVV10 without spin, then relaxed each glass's atoms and volume at 0 K. Springs kept the hot anions from pairing. So fast a quench leaves more disorder than a real glass has, and the composition may really crystallise or unmix.", "cell": "Number 2 of 6. One cell's values scatter about the glass's.", "atoms_in_the_cell": {"B": 3, "Mg": 8, "N": 3, "O": 58, "Si": 25}, "structure": {"method": "A learned potential's quench, last relaxed in r²SCAN+rVV10 by our DFT code.", "cubic_cell_side_angstrom": 10.673, "positions_angstrom": {"B": [[8.5, 0.4, 0.51], [3.07, 7.22, 7.37], [7.43, 5.14, 7.32]], "Mg": [[1.35, 6.47, 0.62], [7.2, 8.87, 8.12], [9.83, 5.25, 9.03], [5.67, 6.69, 9.08], [6.82, 4.25, 10.13], [10.46, 2.8, 0.09], [2.63, 4.08, 1.43], [8.05, 1.06, 8.7]], "N": [[2.24, 4.36, 7.8], [4.89, 4.37, 9.04], [6.99, 8.44, 1.51]], "O": [[9.13, 4.03, 5.16], [1.36, 5.43, 2.3], [0.15, 6.85, 9.84], [9.97, 6.62, 4.69], [5.84, 2.0, 1.65], [6.89, 2.63, 8.96], [8.8, 8.72, 3.67], [7.42, 10.54, 10.44], [1.65, 5.06, 5.08], [6.18, 7.41, 7.22], [1.3, 9.77, 7.98], [6.51, 4.23, 6.89], [10.06, 1.74, 4.39], [5.04, 6.0, 5.16], [0.89, 0.14, 5.75], [5.04, 10.26, 0.81], [0.16, 9.46, 10.43], [3.9, 10.54, 8.21], [9.61, 4.66, 0.28], [1.8, 6.9, 7.0], [3.55, 4.74, 3.27], [1.97, 8.4, 1.53], [8.03, 5.96, 6.36], [0.93, 2.65, 6.37], [5.48, 6.44, 2.61], [10.49, 5.33, 6.94], [0.7, 8.7, 3.84], [3.79, 7.95, 6.5], [2.49, 10.35, 10.31], [10.03, 8.82, 6.15], [8.71, 8.33, 9.2], [9.57, 7.95, 1.18], [1.99, 1.63, 8.62], [9.12, 1.42, 10.61], [4.51, 0.1, 5.75], [1.15, 0.08, 1.92], [1.33, 2.64, 1.36], [1.86, 1.81, 3.92], [3.46, 1.39, 1.97], [5.55, 8.56, 4.78], [6.53, 10.67, 7.61], [6.37, 6.05, 0.18], [9.56, 0.31, 7.66], [0.03, 3.35, 8.9], [5.88, 8.55, 9.64], [7.75, 2.28, 3.54], [2.65, 5.14, 10.48], [5.93, 4.01, 3.52], [4.9, 2.12, 7.26], [3.61, 6.62, 8.51], [2.73, 7.11, 3.77], [9.66, 3.84, 2.7], [3.25, 9.6, 3.68], [8.8, 10.47, 1.71], [7.47, 3.76, 1.34], [5.46, 0.12, 3.34], [8.08, 6.04, 2.23], [7.84, 5.25, 8.62]], "Si": [[0.81, 1.6, 5.14], [9.15, 2.96, 3.97], [1.26, 2.92, 7.96], [3.35, 4.99, 9.0], [4.91, 0.71, 1.94], [9.88, 8.12, 10.21], [5.24, 7.45, 5.93], [9.4, 5.51, 5.71], [1.88, 1.47, 2.32], [6.7, 2.98, 2.56], [8.56, 8.89, 2.07], [1.44, 5.37, 6.68], [4.69, 9.89, 4.43], [10.03, 8.26, 4.63], [0.02, 10.12, 6.97], [5.74, 3.28, 8.02], [1.42, 9.75, 0.67], [6.71, 6.75, 1.57], [2.39, 0.05, 8.72], [2.18, 5.6, 3.66], [5.05, 5.35, 3.69], [8.8, 4.71, 1.64], [2.16, 8.51, 3.22], [6.3, 9.39, 0.24], [5.04, 0.5, 7.23]]}}, "density": {"method": "The volume that VASP's r²SCAN+rVV10 gave after the learned potential's quench.", "known_error": "It was 4% from the measured density (root mean square) in 45 oxide glasses and dense films.", "g_per_cm3": 2.59}, "thermal_conductivity": {"method": "Calculated by the harmonic theory of Allen and Feldman, in r²SCAN+rVV10 without spin, by our plane-wave PAW DFT code. That relaxed the cell's atoms again at its volume, to 0.003 eV/Å, and found its force constants by perturbation theory, at 500 eV and Γ. They were interpolated to 4×4×4 wavevectors, with the long-ranged forces of the Born charges. A mode's diffusivity sums its couplings to the others by the heat flux, and we gave that sum's delta function a Gaussian's standard deviation of 1.6 meV, which is four spacings of the lower half of the modes. The modes have Bose–Einstein statistics, and the structure is frozen at every temperature. Anharmonicity, the long free paths of sound waves, any electrons' heat and a film's interfaces are left out.", "known_error": "It usually reads low, and it failed its check on films. For about 55 bulk oxide glasses at room temperature, it gave a median 0.8 of the measured value, and 0.65 to 1.1 for eight in ten. About a quarter of those were measured as diffusivities, which we multiplied by our own heat capacities. For 19 oxide and nitride films the median was 0.8 too, but that range was 0.5 to 1.6, and it predicted the changes between one laboratory's films no better than assuming none. In–Zn and In–Ga–Zn oxides read 0.45 to 0.75, and no oxide of Hf or Zr could be checked. Other temperatures are nearly unchecked, and the cold values can be much lower still, as Si₃N₄'s was at 100 K.", "at_300_k_w_per_m_k": 1.01, "along_x_y_and_z_at_300_k_w_per_m_k": [1.01, 0.902, 1.11], "by_temperature_w_per_m_k": {"100 K": 0.489, "150 K": 0.695, "200 K": 0.837, "250 K": 0.936, "300 K": 1.01, "400 K": 1.11, "500 K": 1.17, "600 K": 1.2}}, "dielectric_response": {"method": "Perturbation theory in r²SCAN+rVV10 by our DFT code, on a shifted 2×2×2 mesh, with the ions' part from the harmonic modes at Γ. One soft mode can dominate that part in a cell.", "known_error": "These weren't themselves checked against measurements. In 356 oxide cells both constants were a median 2% above those of a method in VASP, whose static constant erred by about 25% against measured oxides. That one was 1.6 to 1.8 times too high for five of nine films with much La or Zr, and only 0.4 to 0.6 of the four highest measured constants, those of Nb₂O₅, SrTa₂O₆, LaLuO₃ and a bismuth borate.", "electronic_dielectric_constant": 2.47, "static_dielectric_constant": 5.49, "mean_born_charges_e": {"B": 2.08, "Mg": 2.06, "N": -2.02, "O": -1.66, "Si": 3.19}}, "run_times": ["r²SCAN+rVV10 relaxation, perturbation theory with a field and Allen–Feldman sums in our DFT code (97 atoms): 367 s on 16 vCPUs (AMD EPYC)."]}